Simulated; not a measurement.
{"formula": "MnPd4", "space_group": "I4/m", "property": "relaxed structure and formation energy", "method": {"name": "r²SCAN", "program": "dft", "known_error": "On magnetic metals in our tests, it missed measured formation enthalpies by 0.08 eV per atom and volumes by 2% on average."}, "notes": ["A learned potential took the relaxation's first steps, and DFT finished it. No distortion of lower symmetry was looked for, except any that an order of spins or orbitals brings, so the crystal may be unstable against one.", "The hull is built from a list of measured and predicted phases of these elements, in the same method. Most of those were relaxed by a learned potential and then loosely by DFT, which in a few left the potential's cell as it was.", "In our tests the cohesive energies of 22 transition metals missed by 0.4 eV per atom on average, and a compound carries its elements' errors in proportion.", "The states at the Fermi level are averaged over about 0.1 eV.", "Our list of phases has no other structure of this formula, so none was compared.", "A non-collinear magnetic order, of which none was calculated, may be lower.", "r²SCAN can give a metal moments that are too large, or that the real one lacks, and can choose the wrong order."], "structure": {"cell": {"a": 6.155, "c": 3.932}, "sites": [["Mn", "2a", 0, 0, 0], ["Pd", "8h", 0.2009, 0.3988, 0]], "relaxed_in": "r²SCAN", "before_relaxation": {"source": "a calculated one, made by putting other elements into a structure from the Materials Project or the Crystallography Open Database and relaxing it with the learned potential PET-OMat", "space_group": "I4/m", "cell": {"a": 6.185, "c": 3.976}, "sites": [["Mn", "2a", 0, 0, 0], ["Pd", "8h", 0.2006, 0.3982, 0]]}}, "values": {"formation_energy_eV_per_atom": -0.294, "energy_above_hull_meV_per_atom": 9, "cohesive_energy_eV_per_atom": 4.22, "band_gap_eV": 0.0, "states_at_fermi_level_per_eV_per_atom": 0.97, "unenhanced_sommerfeld_coefficient_mJ_per_K2_per_mol_of_atoms": 2.28, "density_g_per_cm3": 10.71, "volume_Å3_per_atom": 14.9, "magnetic_order": "antiferromagnetic", "kind_of_order_is_decided_in_this_method": true, "net_moment_μB_per_formula_unit": 0.0, "dimensions_of_bonding": 3, "is_polar": false, "nearest_neighbours_Å": {"Mn–Pd": 2.75, "Pd–Pd": 2.75}, "neighbours": {"Mn": "12 Pd (4 at 2.75 and 8 at 2.76 Å) [cuboctahedron]", "Pd": "9 Pd (4 at 2.75, 1 at 2.77 and 4 at 2.78 Å) and 3 Mn (1 at 2.75 and 2 at 2.76 Å) [cuboctahedron]"}, "shortest_distances_of_other_pairs_Å": {"Mn–Mn": 3.93}, "lowest_mixture_of_other_formulas": [{"formula": "Mn3Pd11", "space_group": "Cmmm", "share_of_atoms": 0.7, "formation_energy_eV_per_atom": -0.321, "structure_is_from": "our own calculations"}, {"formula": "MnPd5", "space_group": "Cmmm", "share_of_atoms": 0.3, "formation_energy_eV_per_atom": -0.261, "structure_is_by_analogy": true}], "energy_above_that_mixture_meV_per_atom": 9}, "notes_on_the_results": {"notes": ["The formation energy is relative to antiferromagnetic δ-Mn (lower in r²SCAN than its usual form) and fcc Pd (ferromagnetic in r²SCAN, unlike the real metal; the moments lower it by about 10 meV per atom).", "The relaxed crystal is itself among the listed phases, one from Alexandria."]}, "run_times": {"relaxation_and_ground_state": ["The learned potential PET-OMat, first guess at the structure, which DFT may not use (5 atoms): 10 s on 4 vCPUs (Intel Xeon).", "r²SCAN single point, 6 runs (spin-polarised): from 11 s (5 atoms, 160 k-points) to 52 s (10 atoms, 320 k-points, light settings) on 4 vCPUs (AMD EPYC), summing to 3.4 min.", "r²SCAN single point, 5 runs (spin-polarised): from 22 s (10 atoms, 320 k-points, light settings) to 31 s (10 atoms, 576 k-points) on 16 vCPUs (AMD EPYC), summing to 2.2 min.", "r²SCAN relaxation, 2 runs (spin-polarised): 32 s (5 atoms, 500 k-points, 5 steps) and 55 s (10 atoms, 250 k-points, 6 steps) on 16 vCPUs (AMD EPYC).", "r²SCAN single point with band energies (10 atoms, 576 k-points, bands at 218 k-points, spin-polarised): 43 s on 16 vCPUs (AMD EPYC).", "Together these used 83 vCPU-minutes."]}}